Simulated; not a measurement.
{"formula": "MnTa2S6", "space_group": "P-1", "property": "dielectric response", "method": {"name": "r²SCAN+U+rVV10 (U = 1.7 eV on Mn) finite displacements for the vibrations and the Born charges, by forces and Berry phases, and HSE06 perturbation theory for the electronic permittivity, at 0 K, in its magnetic order", "program": "dft", "known_error": "In our tests of this method on magnetic insulators in which HSE06 gave a value, most of them with a U, the electronic permittivity was typically 5% from the measured one (12 crystals, whose mean errors reached 10%), and the static one typically 7% (15, many measured at room temperature, whose mean errors reached 21%), but no tested crystal was made of layers or chains."}, "notes": ["Perturbation theory here doesn't take r²SCAN with spin, so the electronic permittivity is HSE06's, on the same structure.", "The indices and the reflectance, at normal incidence, hold well below the gap and above the vibrations, and the polarisability is by Clausius and Mossotti's relation. A single permittivity is a mean over directions, and the single index and the reflectance follow from the mean electronic permittivity. The principal indices are listed lowest first, and the birefringence is their spread.", "Tensors have x along a and y in the plane of a and b, and a Born tensor is that of the atom at its site's listed position, with a row for each direction of the field. An element's sites are numbered in the structure's order.", "The listed frequencies are harmonic, at Γ and transverse, with each degenerate set given once. Stability away from Γ wasn't calculated.", "The values leave out spin–orbit coupling.", "The remaining notes are on the crystal's structure and ground state.", "r²SCAN+rVV10 can choose the wrong magnetic order, or give one to a crystal that really has none."], "caution": "Some of these results are doubtful; see the notes after them.", "values": {"static_permittivity": 40.1, "electronic_permittivity": 8.28, "ionic_permittivity": 31.8, "refractive_index": 2.88, "principal_refractive_indices": [2.21, 2.922, 3.377], "birefringence": 1.168, "reflectance_below_the_gap": 0.234, "electronic_polarisability_Å3_per_formula_unit": 32.6, "static_permittivity_tensor": [[88.1, -11.3, 20.3], [-11.3, 11.6, -9.7], [20.3, -9.7, 20.6]], "electronic_permittivity_tensor": [[11.1, -0.38, 0.8], [-0.38, 6.06, -1.81], [0.8, -1.81, 7.66]], "born_charges_e": [{"site": "Mn", "mean": 2.22, "tensor": [[2.23, -0.38, 0.03], [0.02, 2.15, -1.35], [-0.05, -2.05, 2.28]]}, {"site": "Ta", "mean": 5.36, "tensor": [[8.51, -0.11, 0.77], [-0.4, 2.77, -1.62], [0.9, -1.06, 4.8]]}, {"site": "S1", "mean": -2.43, "tensor": [[-4.09, 0.06, -0.3], [0.37, -1.43, 0.87], [-0.45, 0.8, -1.78]]}, {"site": "S2", "mean": -2.2, "tensor": [[-4.12, 0.05, -0.08], [-0.07, -1.47, 0.34], [-0.19, 0.47, -1.03]]}, {"site": "S3", "mean": -1.84, "tensor": [[-1.42, 0.19, -0.4], [0.1, -0.96, 1.09], [-0.24, 0.81, -3.14]]}], "infrared_active_frequencies_cm-1": [68, 71, 130, 136, 183, 199, 227, 232, 259, 347, 372, 407], "permittivity_that_each_adds": [0.09, 18.8, 8.74, 0.47, 2.01, 0.85, 0.11, 0.05, 0.18, 0.22, 0.13, 0.19], "other_optical_frequencies_cm-1": [45, 61, 99, 165, 182, 210, 230, 241, 259, 346, 367, 411], "highest_polar_longitudinal_frequency_cm-1": 428}, "structure": {"cell": {"a": 3.447, "b": 7.203, "c": 8.105, "alpha": 75.71, "beta": 77.91, "gamma": 89.57}, "sites": [["Mn", "1a", 0, 0, 0], ["Ta", "2i", 0.3813, 0.675, 0.3079], ["S", "2i", 0.1674, 0.5778, 0.655], ["S", "2i", 0.1711, 0.0982, 0.657], ["S", "2i", 0.4981, 0.7482, 0.0084]], "relaxed_in": "r²SCAN+rVV10", "starting_structure": "a calculated one from the Alexandria database"}, "ground_state": {"method": "r²SCAN+rVV10", "program": "dft", "energy_above_hull_meV_per_atom": 31, "magnetic_order": "antiferromagnetic"}, "notes_on_the_results": {"notes": ["In r²SCAN+rVV10 the gap is under 0.3 eV, so the crystal was relaxed again in r²SCAN+U+rVV10, with a U of 1.7 eV on Mn. These results are for that crystal, and the structure that is given is the one from which it began. The new cell is 1.3% larger, and its gap on the k-mesh is 0.47 eV.", "Light that passes straight through the layers has indices of 2.921 and 3.376, which differ by 0.455.", "For a field straight across the layers the static permittivity is 5.43. Of the 31.8 that the ions add to the mean permittivity, 18.8 comes from the vibration at 71 cm⁻¹ (kinetic energy 38% S, 35% Ta and 28% Mn) and 8.74 from that at 130 cm⁻¹ (64% S and 33% Mn). The polar vibrations' mean frequency, weighted by what each adds and taken over inverse squares, is 85 cm⁻¹.", "The lowest optical vibration's kinetic energy is 92% Ta, and the highest one's 92% S.", "Where the gap without exact exchange is narrow or closed, as it is here, HSE06's electronic permittivity can be far off.", "The structure's symmetry forbids piezoelectricity.", "For comparison, the crystal was relaxed again and calculated wholly in PBEsol, with a U of 3.9 eV on Mn, without dispersion forces. Against the new cell's, its volume there is 0.2% larger. Its gap on the k-mesh is then 0.42 eV. That gives a mean electronic permittivity of 11.69 and a static one of 37.4, with the lowest vibration at 43 cm⁻¹. That relaxation, and any run in PBEsol with phonons or Berry phases, count in this record's times, but not in its values.", "The remaining notes are on the crystal's structure and ground state.", "The crystal's relaxation began in space group C2/m with 9 atoms in the primitive cell, and didn't keep that symmetry.", "Calculated moments can open a gap as narrow as this crystal's in one that is really a metal, as r²SCAN's do in TaSe₂, though a real gap may also be wider."]}, "run_times": {"this_property": ["r²SCAN+U+rVV10 single point, 5 runs (18 atoms, spin-polarised): from 6 s (36 k-points) to 18 s (128 k-points) on 16 vCPUs (Intel Xeon), summing to 51 s.", "r²SCAN+U+rVV10 search for the lowest filling of the orbitals, 2 runs (18 atoms, 8 k-points, spin-polarised, light settings): 33 to 48 s each on 4 vCPUs (Intel Xeon).", "r²SCAN+U+rVV10 relaxation, 2 runs (18 atoms, spin-polarised): 42 s (120 k-points, 2 steps) and 58 s (54 k-points, 9 steps) on 16 vCPUs (Intel Xeon).", "r²SCAN+U+rVV10 single point with band energies, 2 runs (18 atoms, 120 k-points, spin-polarised): 30 s (bands at 31 k-points) and 1.9 min (bands at 194 k-points) on 16 vCPUs (Intel Xeon).", "r²SCAN+U+rVV10 finite-difference Γ-point phonons with their ground state (18 atoms, 120 k-points, spin-polarised): 16 min on 16 vCPUs (Intel Xeon).", "r²SCAN+U+rVV10 single point with Berry-phase polarisation, 28 runs (18 atoms, 150 k-points, spin-polarised): 22 s to 2.7 min each on 16 vCPUs (Intel Xeon), summing to 39 min.", "HSE06 single point (18 atoms, 24 k-points, spin-polarised): 9.6 min on 16 vCPUs (Intel Xeon).", "HSE06 DFPT permittivity and Born charges with their ground state (18 atoms, 24 k-points, further k-points of its own for the field's response, spin-polarised): 7.2 h on 32 vCPUs (Intel Xeon).", "PBEsol+U single point, 4 runs (18 atoms, spin-polarised): from 16 s (18 k-points, light settings) to 38 s (36 k-points) on 4 vCPUs (Intel Xeon), summing to 1.7 min.", "PBEsol+U single point (18 atoms, 128 k-points, spin-polarised): 36 s on 16 vCPUs (Intel Xeon).", "PBEsol+U search for the lowest filling of the orbitals, 2 runs (18 atoms, 8 k-points, spin-polarised, light settings): 14 to 22 s each on 4 vCPUs (Intel Xeon).", "PBEsol+U relaxation, 2 runs (18 atoms, spin-polarised): 37 s (112 k-points, 2 steps) and 72 s (54 k-points, 10 steps) on 16 vCPUs (Intel Xeon).", "PBEsol+U single point with band energies, 3 runs (18 atoms, 112 k-points, spin-polarised): from 29 s (bands at 47 k-points) to 35 s (bands at 195 k-points) on 16 vCPUs (Intel Xeon), summing to 97 s.", "PBEsol+U DFPT Γ-point phonons, permittivity and Born charges with their ground state (18 atoms, 112 k-points, further k-points of its own for the field's response, spin-polarised): 7.8 min on 16 vCPUs (AMD EPYC).", "Together these used 251 vCPU-hours."]}}